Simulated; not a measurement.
{"film": "amorphous In–Ga oxide (In:Ga = 2:1)", "defect": "one H in an oxygen vacancy", "method": "Plane-wave PAW DFT in VASP 6.6.1, with the potentials In_d, Ga_d_GW, Zn, O and H, at 450 eV, in a periodic amorphous cell of about 72 metal atoms, made self-consistent at the one k-point (¼, ¼, ¼). Each run begins with a rough one in PBEsol, which in a charged cell gives a BRMIX warning, as it starts from neutral atoms. Every run is a single point at a structure that r²SCAN relaxed in our DFT code, in a cell that a learned potential had quenched. A defect's structure is a minimum from a search about one site. It needn't be the lowest there, nor its charge the stable one. The cell has one defect for about 100 O, and a uniform background cancels any charge. Its O are matched to the perfect film's by the least movement, which also names any vacant site, and a distance from the defect is from the nearest of that site and its H. r²SCAN and LAK are meta-GGAs, and HSE06 is a screened hybrid. A shift is a core electron's binding energy, as XPS sees it, less its element's mean in the perfect cell. An initial-state shift has no hole, and is that of the depth of r²SCAN's 1s level, for the metals too. A shift with the hole comes from the cost in total energy of taking an electron from one atom's O 1s, In 3d, Ga 2p or Zn 2p shell and out of the cell, while the valence electrons relax, without spin, and the atoms and the other core electrons are held. That cost less the 1s level's depth is set against its mean over eight O, or two atoms of that metal, drawn at random from the perfect cell, and the difference is added to the initial-state shift. A defect's cell is aligned with the perfect one on the levels of the half of the atoms that lie furthest from the defect. The atoms described are any hydroxyl's O, the nearest metal to any H on metal and, where electrons are trapped, the nearby metal or pair of metals whose spheres gain most s electrons in r²SCAN. Beside an H, those must also match the metals that hold the electrons in our DFT code. If that leaves no O or no metal, the most changed one is added, which is that within 4 Å whose 1s level the defect moves most, up or down. In, Ga and Zn count as bonded to O within 2.65, 2.35 and 2.5 Å, and to H within 2.45, 2.2 and 2.25, and H to O within 1.3.", "film's_making": "The film is modelled by 8 cubic, periodic and stoichiometric cells of 180 atoms, with no surface and no hydrogen of their own. A learned potential cooled each from a melt, at 10 K/ps from 1,900 to 700 K, at no pressure. r²SCAN relaxed the cells to zero pressure, though a cube keeps a shear stress of about 1 GPa, and aged them: it put a vacancy (neutral, and +2) or a proton at each O, or a hydride beside each metal atom, relaxed, undid that and relaxed again, and kept any form that was over 0.04 eV lower with no O–O or metal–metal bond. A wider search can still find lower ones. A sputtered or ALD film isn't made so, and its structure may differ.", "known_errors": "An initial-state shift can have the wrong sign beside a defect: in our first 450 or so defects, r²SCAN's hole added 0.4 to 1.0 eV at a hydroxyl, and took 0.3 to 1.0 eV from a metal with trapped electrons, 0.2 ± 0.1 from a hydride's metal and 0.1 ± 0.2 from an O beside a vacancy. Beside a charged defect that was alone, with no free carriers, the shifts would be roughly 0.2 eV higher for each positive charge and lower for each negative one, which can be 100% of them, and that isn't added. The few drawn atoms leave the zero of the shifts with a hole unsure by about 0.04 eV, or 8% of a shift of 0.5 eV. In five defects' cells, a cutoff of 600 eV or four k-points moved r²SCAN's shifts by at most 0.01 eV, or 2% of their mean size. Between gases, such shifts were within about 5% of those of PySCF with all electrons, though each metal had only two or three gases. No larger cell was tried, and no second code has repeated a film.", "lab_check": "Against hydroxyls' measured O 1s shifts in eight crystalline hydroxides and oxyhydroxides, r²SCAN's were 14% (0.16 eV) off on average, mostly too small, which passes our bar of 25%. LAK's and HSE06's were 12% off. In amorphous InGaZnO₄, ZnGa₂O₄ and ZnAl₂O₄, seven separations of O 1s from a metal's line, less the same in that metal's own oxide, were 92% (0.23 eV) off in r²SCAN, which misses that bar, though the sources themselves scatter by 0.1 to 0.3 eV. The shifts of metal–metal bonds in GaSe and InSe had the right sign and were 33% too small, but are too few for a test. No shift at a vacancy or a hydride was checked.", "series": "XPS shifts: single H atoms in oxygen vacancies in amorphous In–Ga oxide (In:Ga = 2:1)", "cell": {"name": "cell 5, site 160", "atoms_with_no_defect": "In48 Ga24 O108", "side_Å": 13.2, "film's_density_g/cm³": 6.44}, "charge": "+1", "hydrogen_is": "H on metal", "metals_about_the_vacant_site_in_the_perfect_film": "InGa2", "atoms_within_4_Å_of_the_defect_or_described_below,_by_their_numbers_in_this_cell,_xyz_in_Å": "the vacant site: 0.13 0.23 -0.44; H 179: 0.00 0.00 0.00; Ga 51: 1.00 -1.40 -0.42; Ga 64: -1.60 0.70 0.37; O 173: 2.13 -0.17 -1.49; In 40: 0.99 1.40 -2.61; O 165: 0.01 -2.52 0.96; O 118: -1.99 -0.36 1.86; O 158: 0.03 -2.33 -1.67; O 97: -2.68 -0.62 -0.77; O 172: -2.13 1.95 -1.00; O 114: -0.56 0.12 -3.28; O 157: -1.29 2.29 1.37; O 110: 1.98 2.63 -1.09; In 32: -1.74 -1.54 -2.45; In 41: 3.30 1.15 -0.19; In 7: -0.87 -1.93 2.77; O 152: 3.03 0.15 1.72; O 117: 2.45 -2.49 0.06; O 136: 0.71 -0.64 3.65; O 80: 1.11 2.12 3.02; Ga 57: -0.71 2.36 3.07", "atoms": [{"line": "O 1s of atom 173", "is": "the most changed O within 4 Å", "neighbours_(and_how_many_O_each_metal_has)": "Ga at 1.98 Å (4 O), Ga at 2.16 Å (6 O), In at 2.19 Å (6 O), In at 2.24 Å (5 O)", "from_the_defect_Å": 2.29, "in_the_perfect_film": "Ga at 1.90 Å (5 O), Ga at 2.02 Å (5 O), In at 2.17 Å (6 O), In at 2.29 Å (6 O)", "moved_from_there_Å": 0.26, "initial-state_shift_in_r²SCAN_eV": 0.69, "of_which_the_change_from_the_perfect_film_eV": 0.26, "shift_with_the_hole_eV": {"r²SCAN": 0.45, "LAK": 0.46, "HSE06": 0.46}}, {"line": "Ga 2p of atom 51", "is": "the nearest metal to an H on metal", "neighbours": "O at 1.84, 1.88, 1.98 and 2.04 Å; H at 1.77 Å; nearest metal In at 3.30 Å", "from_the_defect_Å": 1.77, "in_the_perfect_film": "O at 1.87, 1.88, 1.90, 2.02 and 2.03 Å; nearest metal In at 3.27 Å", "moved_from_there_Å": 0.05, "initial-state_shift_in_r²SCAN_eV": 0.53, "of_which_the_change_from_the_perfect_film_eV": 0.41, "shift_with_the_hole_eV": {"r²SCAN": 0.32, "LAK": 0.34, "HSE06": 0.34}}], "other_atoms_within_4_Å": {"columns": "the atom (and its neighbours), its distance from the defect in Å, its initial-state shift in r²SCAN, and the change in that from the perfect film, in eV", "rows": ["Ga 64 (4 O and 1 H, was 5 O) 1.79 0.23 0.56", "In 40 (5 O, was 6 O) 2.62 0.37 0.01", "O 165 (In3Ga) 2.70 0.61 0.09", "O 118 (InGa2) 2.75 -0.22 0.05", "O 158 (InGa2, was In2Ga2) 2.84 0.20 -0.07", "O 97 (In3Ga) 2.85 0.42 0.17", "O 172 (In2Ga) 2.89 -0.14 0.13", "O 114 (In2Ga) 2.93 0.04 0.10", "O 157 (InGa2) 2.96 -0.24 0.11", "O 110 (In2Ga) 3.10 0.34 0.14", "In 32 (6 O) 3.26 0.27 0.00", "In 41 (6 O) 3.31 0.31 0.13", "In 7 (6 O) 3.49 0.07 0.18", "O 152 (In3Ga) 3.49 0.07 0.06", "O 117 (In2Ga2) 3.49 0.28 0.15", "O 136 (In2Ga2) 3.77 0.03 0.19", "O 80 (InGa2) 3.85 -0.01 -0.02", "Ga 57 (4 O) 3.94 -0.01 -0.04"]}, "initial-state_shifts_in_r²SCAN_of_the_cell's_107_O": {"mean_change_from_the_perfect_film_of_the_13_within_4_Å_eV": 0.11, "greatest_eV": {"here": 0.95, "at_the_same_sites_in_the_perfect_film": 0.93}, "number_over_+0.8_eV": {"here": 4, "at_the_same_sites_in_the_perfect_film": 5}}, "rough_addition_to_the_shifts_beside_the_defect_if_it_were_alone,_with_no_background_or_free_carriers,_as_a_point_charge_in_the_film's_calculated_static_permittivity_eV": 0.17, "mean_seconds_for_one_hole_on_16_vCPUs,_with_the_last_two_starting_from_r²SCAN's_orbitals": {"the start in PBEsol": 292, "r²SCAN": 598, "LAK": 798, "HSE06": 3362}, "run_times": ["r²SCAN ground state, with core levels and field gradients, in VASP, 2 runs (180 atoms): 672 to 681 s each on 16 vCPUs (AMD EPYC).", "single points with a core hole in r²SCAN, then LAK, then HSE06, in VASP, 2 runs (180 atoms): 4,263 to 5,841 s each on 16 vCPUs (AMD EPYC).", "LAK ground state, with core levels and field gradients, in VASP (180 atoms): 907 s on 16 vCPUs (AMD EPYC).", "HSE06 ground state, with core levels and field gradients, in VASP (180 atoms): 2,088 s on 16 vCPUs (Intel Xeon)."]}